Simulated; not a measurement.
{"formula": "AcHF4", "space_group": "Cmcm", "property": "Bader charges", "method": {"name": "r²SCAN, with Bader's analysis of the density", "program": "our DFT code", "known_error": "In our tests on over 100 crystals, our DFT code's and VASP's mean charges of an element differed by 0.01 e in the median, and by about 0.3 e at most, in perchlorates, where our DFT code's match a calculation with all the electrons."}, "notes": ["A Bader charge is not an oxidation state: in a salt it's usually smaller, and in an alloy it also counts how the atoms share the space.", "Our own script averages the atoms' charges, and gives any maximum of the density on a bond between two like atoms of a non-metal or metalloid to those atoms.", "The values leave out spin–orbit coupling.", "The remaining notes are on the crystal's structure and ground state.", "The gap of a halide in r²SCAN is typically 25 to 35% too narrow, by our tests.", "With spin–orbit coupling a gap in r²SCAN is usually too narrow, so it needn't be nearer the real one than the gap without."], "structure": {"cell": {"a": 4.053, "b": 12.926, "c": 7.344}, "sites": [["Ac", "4c", 0, 0.2283, 0.25], ["H", "4c", 0, 0.9558, 0.25], ["F", "4c", 0, 0.0363, 0.25], ["F", "4c", 0, 0.8588, 0.25], ["F", "8f", 0, 0.3184, 0.5532]], "relaxed_in": "r²SCAN", "starting_structure": "a calculated one from the Alexandria database"}, "values": {"mean_charges_e": {"Ac": 2.52, "H": 0.75, "F": -0.82}, "mean_basin_volumes_Å3": {"Ac": 20.6, "H": 0.9, "F": 16.2}}, "ground_state": {"method": "r²SCAN", "program": "our DFT code", "energy_above_hull_meV_per_atom": 67, "magnetic_order": "none"}, "notes_on_the_results": {"notes": ["The basins leave out 10% of the cell, where the density is under 0.001 electrons per bohr³.", "The remaining notes are on the crystal's structure and ground state.", "The crystal's relaxation began in space group P2_1/m with 12 atoms in the primitive cell, and ended within 0.03 Å of the higher symmetry of space group Cmcm."]}, "run_times": {"this_property": ["Our DFT code, r²SCAN single point with Bader charges (12 atoms, 216 k-points): 51 s on 4 vCPUs (Intel Xeon)."]}}